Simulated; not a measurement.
{"formula": "RbAg5Se3", "space_group": "P4/nbm", "property": "plasma frequency and Fermi velocity", "method": {"name": "r²SCAN", "program": "The DFT code and BoltzTraP2 26.3.1", "known_error": "In our tests on 28 metals, its plasma frequencies missed the measured ones by 13% in the median and were mostly too high, most of all in the magnets Fe and FeSn, at 1.7 and 2.6 times the measured."}, "notes": ["BoltzTraP2 interpolated the bands from 354 irreducible k-points. The sums over the Fermi surface are at 300 K, without spin–orbit coupling. The plasma frequency is Drude's, unscreened. All electrons are taken to have one mean free path λ, which isn't calculated. Correlations that make electrons heavier are left out.", "The remaining notes are on the crystal's structure and ground state.", "r²SCAN puts Cu's and Ag's filled d levels too high, so such a compound's gap is typically 0.6 to 1.1 eV too narrow, and can close."], "caution": "Some of these results are doubtful; see the notes after them.", "structure": {"origin_choice": 2, "cell": {"a": 6.001, "c": 11.458}, "sites": [["Rb", "2c", 0.75, 0.25, 0], ["Ag", "2b", 0.25, 0.25, 0.5], ["Ag", "8m", 0.0558, 0.9442, 0.3111], ["Se", "2d", 0.75, 0.25, 0.5], ["Se", "4g", 0.25, 0.25, 0.1758]], "relaxed_in": "r²SCAN", "starting_structure": "a measured one from the Crystallography Open Database"}, "values": {"plasma_frequency_eV": 0.6, "rms_fermi_velocity_1e5_m_per_s": 2.42, "resistivity_times_mean_free_path_1e-16_ohm_m2": 448, "lowest_plasma_frequency_eV": 0.5, "highest_plasma_frequency_eV": 0.64, "resistivity_times_mean_free_path_along_best_axis_1e-16_ohm_m2": 369, "resistivity_times_mean_free_path_along_worst_axis_1e-16_ohm_m2": 786}, "ground_state": {"method": "r²SCAN", "program": "dft", "energy_above_hull_meV_per_atom": 7, "magnetic_order": "none"}, "notes_on_the_results": {"notes": ["The plasma frequency is 0.64 eV in the ab plane and 0.50 along c, with a root mean square of 0.60. On their own k-mesh, these sums have 0.053 states per eV and atom at the Fermi level.", "The resistivity times λ is 369 × 10⁻¹⁶ Ω m² in the ab plane and 786 along c, with a harmonic mean of 448.", "In this method it has few carriers, whose number rests on a slight overlap of the bands, so these figures are only rough."]}, "run_times": {"this_property": ["r²SCAN single point with band energies, 7 runs (18 atoms, 128 k-points): from 16 s (bands at 30 k-points) to 76 s (bands at 354 k-points) on 16 vCPUs (AMD EPYC), summing to 5.6 min.", "BoltzTraP2, band interpolation and Boltzmann transport, 4 runs (18 atoms, 7 bands): from 2 s (30 irreducible k-points) to 3 s (354 irreducible k-points) on 4 vCPUs (Intel Xeon), summing to 9 s.", "Together these used 91 vCPU-minutes."]}}